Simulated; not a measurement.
{"formula": "Ba3MnGe2O8", "space_group": "P-3m1", "property": "dielectric response", "method": {"name": "r²SCAN+U (U = 1.7 eV on Mn) finite displacements for the vibrations and the Born charges, by forces and Berry phases, and HSE06 perturbation theory for the electronic permittivity, at 0 K, in its magnetic order and averaged over that order's domains", "program": "dft", "known_error": "In our tests of this method on magnetic insulators in which HSE06 gave a value, most of them with a U, the electronic permittivity was typically 5% from the measured one (12 crystals, whose mean errors reached 10%), and the static one typically 7% (15, many measured at room temperature, whose mean errors reached 21%)."}, "notes": ["The indices and the reflectance, at normal incidence, hold well below the gap and above the vibrations, and the polarisability is by Clausius and Mossotti's relation. A single permittivity is a mean over directions, and the single index and the reflectance follow from the mean electronic permittivity. The principal indices are listed lowest first, and the birefringence is their spread.", "Tensors have x along a and y in the plane of a and b, and a Born tensor is that of the atom at its site's listed position, with a row for each direction of the field. An element's sites are numbered in the structure's order.", "The listed frequencies are harmonic, at Γ and transverse, with each degenerate set given once, and a negative one is imaginary. Stability away from Γ wasn't calculated.", "The remaining notes are on the crystal's structure and ground state.", "In our tests on oxides of divalent Mn or Ni, the gap in r²SCAN with a U was mostly too narrow, by up to 1.8 eV.", "r²SCAN+U can choose the wrong magnetic order, or give one to a crystal that really has none."], "caution": "Some of these results are doubtful; see the notes after them.", "values": {"static_permittivity": null, "electronic_permittivity": 3.48, "ionic_permittivity": null, "refractive_index": 1.87, "principal_refractive_indices": [1.845, 1.845, 1.907], "birefringence": 0.062, "reflectance_below_the_gap": 0.091, "electronic_polarisability_Å3_per_formula_unit": 23.3, "static_permittivity_tensor": null, "electronic_permittivity_tensor": [[3.4, 0, 0], [0, 3.4, 0], [0, 0, 3.64]], "born_charges_e": [{"site": "Ba1", "mean": 2.72, "tensor": [[2.59, 0, 0], [0, 2.59, 0], [0, 0, 2.99]]}, {"site": "Ba2", "mean": 2.75, "tensor": [[2.62, 0, 0], [0, 2.62, 0], [0, 0, 3.02]]}, {"site": "Mn", "mean": 2.65, "tensor": [[2.63, 0, 0], [0, 2.63, 0], [0, 0, 2.68]]}, {"site": "Ge", "mean": 3.11, "tensor": [[3.03, 0, 0], [0, 3.03, 0], [0, 0, 3.28]]}, {"site": "O1", "mean": -2.08, "tensor": [[-1.54, 0, 0], [0, -1.54, 0], [0, 0, -3.16]]}, {"site": "O2", "mean": -2.16, "tensor": [[-2.42, 0.31, -0.33], [0.31, -2.06, 0.19], [-0.24, 0.14, -1.99]]}], "infrared_active_frequencies_cm-1": [-48, 100, 100, 132, 155, 195, 230, 280, 328, 340, 679, 742, 818], "permittivity_that_each_adds": null, "other_optical_frequencies_cm-1": [86, 103, 124, 125, 145, 152, 213, 295, 348, 406, 662, 774, 800], "highest_polar_longitudinal_frequency_cm-1": 877}, "structure": {"cell": {"a": 5.784, "c": 7.429}, "sites": [["Ba", "1a", 0, 0, 0], ["Ba", "2d", "1/3", "2/3", 0.3419], ["Mn", "1b", 0, 0, 0.5], ["Ge", "2d", "1/3", "2/3", 0.779], ["O", "2d", "1/3", "2/3", 0.0103], ["O", "6i", 0.1707, 0.8293, 0.6846]], "relaxed_in": "r²SCAN+U (U = 1.7 eV on Mn)", "starting_structure": "a calculated one from the Alexandria database"}, "ground_state": {"method": "r²SCAN+U", "program": "dft", "energy_above_hull_meV_per_atom": 4, "magnetic_order": "antiferromagnetic"}, "notes_on_the_results": {"notes": ["Those differ slightly, which adds to the error of any difference between the runs, and can by itself fail a check.", "Perturbation theory here doesn't take r²SCAN with spin, so the electronic permittivity is HSE06's, on the same structure. The field's k-mesh was a little too coarse. So HSE06's response is corrected by half of the change that PBEsol+U shows from that mesh to a converged one, since HSE06's electronic permittivity changed by about that share in our tests. Uncorrected, the mean electronic permittivity is 3.46.", "The static permittivity is too unsure to count as a result. A vibration at Γ is imaginary, at 48i cm⁻¹, so in r²SCAN+U the crystal would distort, unless zero-point motion or heat holds it. The ions' response holds only at a minimum. Moving the atoms along the vibration at 48i cm⁻¹ would lower the space group to Cm or C2, or further, depending on how its components are combined. From the electrons and the real vibrations alone, the static permittivity would be 13.2 in the plane of a and b and 14.0 along c, with a mean of 13.4. That leaves out a polar vibration that came out imaginary or at zero, so a real crystal's value may be far higher for a field along that vibration's dipole.", "The lowest optical vibration's kinetic energy is 55% O and 42% Ba, and the highest one's 89% O and 10% Ge.", "By site, the lowest vibration's kinetic energy is 48% O1 and 42% Ba1.", "The structure's symmetry forbids piezoelectricity.", "For comparison, the crystal was relaxed again and calculated wholly in PBEsol, with a U of 3.9 eV on Mn. Its volume there is 1.6% smaller. Its gap on the k-mesh is then 3.16 eV. That gives a mean electronic permittivity of 3.97 and no firm static one, with the lowest vibration at 58i cm⁻¹. That relaxation, and any run in PBEsol with phonons or Berry phases, count in this record's times, but not in its values."]}, "run_times": {"this_property": ["r²SCAN+U finite-difference Γ-point phonons with their ground state (28 atoms, 24 k-points, spin-polarised): 15 min on 16 vCPUs (Intel Xeon).", "r²SCAN+U single point with Berry-phase polarisation, 27 runs (28 atoms, 4×4×4 k-mesh, spin-polarised): 17 s to 2.9 min each on 16 vCPUs, summing to 22 min.", "HSE06 single point (28 atoms, 9 k-points, spin-polarised): 47 s on 16 vCPUs (Intel Xeon).", "HSE06 DFPT permittivity and Born charges with their ground state (28 atoms, 9 k-points, spin-polarised): 18 min on 32 vCPUs (Intel Xeon).", "PBEsol+U single point (28 atoms, 24 k-points, spin-polarised): 26 s on 4 vCPUs (AMD EPYC).", "PBEsol+U single point, 2 runs (28 atoms, 108 k-points, spin-polarised): 12 to 25 s each on 16 vCPUs (AMD EPYC).", "PBEsol+U single point with band energies, 4 runs (28 atoms, 108 k-points, spin-polarised): from 21 s (bands at 75 k-points) to 47 s (bands at 74 k-points) on 16 vCPUs, summing to 2.1 min.", "PBEsol+U DFPT permittivity and Born charges with their ground state (28 atoms, 9 k-points, spin-polarised): 1.8 min on 16 vCPUs (Intel Xeon).", "PBEsol+U DFPT permittivity and Born charges with their ground state (28 atoms, 24 k-points, further k-points of its own for the field's response, spin-polarised): 81 s on 16 vCPUs (Intel Xeon).", "PBEsol+U relaxation (28 atoms, 24 k-points, spin-polarised, 6 steps): 14 s on 16 vCPUs (AMD EPYC).", "PBEsol+U DFPT Γ-point phonons, permittivity and Born charges with their ground state (28 atoms, 24 k-points, further k-points of its own for the field's response, spin-polarised): 1.7 min on 16 vCPUs (AMD EPYC).", "Together these used 22 vCPU-hours."]}}